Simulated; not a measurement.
{"formula": "Rh3Pt", "space_group": "C2/m", "property": "optical response and colour of a metal", "method": {"name": "r²SCAN", "program": "dft", "known_error": "In our tests on 21 metals, its reflectance near 633 nm missed the measured one by 4 percentage points in the median, but by 19 to 28 in copper, TiN and AuAl₂, and in an earlier test by 38 in VN."}, "notes": ["The spectrum is that of independent particles, without local fields or spin–orbit coupling. The free electrons' damping isn't calculated, but taken as 0.1 eV. The transitions between bands are smeared by 0.1 eV, and their lifetimes, which would smooth peaks and dips, are left out.", "A reflectance is a flat surface's at normal incidence, and the colour is that of its mirror reflection in daylight. They and ε are means over polarisations. The film is free-standing and has that mean ε, and the sunlight is AM1.5G. The sphere is far smaller than the wavelength, and a value for a range is a mean over photon energy. The dip is the lowest clear local minimum from 390 to 750 nm, and its place is only rough.", "The lowest plasmon is taken as the first energy at which ε₁ rises through zero with an ε₂ under 2, or under 5 if that zero is sharp. The strongest peak of energy loss can lie far higher. Over 8 eV ε₁ often grazes zero, so the plasmon can be many eV wide, and another zero could have counted. Its energy hasn't been tested against measurement."], "caution": "The crystal's structure or ground state is in some doubt; see the notes after the results.", "values": {"unscreened_plasma_energy_of_free_electrons_eV": 8.42, "least_unscreened_plasma_energy_over_polarisations_eV": 7.84, "polarisation_of_plasmon_and_onset": "none, as they are those of the mean ε", "lowest_plasmon_eV": 8.56, "interband_onset_eV": null, "reflectance_percent": {"450 nm": 77, "550 nm": 82, "633 nm": 83, "650 nm": 83}, "permittivity_at_633_nm": {"ε1": -37, "ε2": 30}, "dip_in_reflectance": {"wavelength_nm": 410, "reflectance_percent": 75}, "interband_ε2": {"0.5 eV": 143, "0.75 eV": 75, "1 eV": 60, "1.25 eV": 49, "1.5 eV": 42, "2 eV": 27, "3 eV": 15, "5 eV": 3.9}, "plasmonic_quality_−ε1/ε2_at_633_nm": 1.3, "colour_CIELAB": {"L*": 92, "a*": 0, "b*": 3, "C*": 3}, "sunlight_absorbed_by_an_opaque_piece_percent": 16, "daylight_through_a_10_nm_film_percent": 11, "width_of_hyperbolic_range_eV": 0.0, "absorption_of_a_small_sphere_in_water_um2_per_um3": {"400 to 700 nm": 6.7, "700 to 1350 nm": 1.4}, "mean_interband_ε2_from_800_to_2500_nm": 66}, "structure": {"cell": {"a": 8.996, "b": 2.711, "c": 4.7, "beta": 100.03}, "sites": [["Rh", "2a", 0, 0, 0], ["Rh", "4i", 0.2524, 0, 0.7546], ["Pt", "2d", 0, 0.5, 0.5]], "relaxed_in": "r²SCAN", "starting_structure": "a calculated one from the Alexandria database"}, "ground_state": {"method": "r²SCAN", "program": "dft", "energy_above_hull_meV_per_atom": 8, "magnetic_order": "none"}, "notes_on_the_results": {"notes": ["The free electrons' plasma energy is 8.42 eV (8.7 at 8° from c, 8.7 along b and 7.8 nearly perpendicular to the bc plane). With the transitions between bands, the lowest plasmon lies at 8.56 eV, where the mean ε₁ rises through zero and ε₂, with the free electrons' part, is 1.9.", "The mean ε₂ of the transitions between bands is already over 1 at 0.3 eV, the lowest energy that is looked at, so no onset is given. A clear window, in which it stays under 1 just above the plasmon, is looked for only where the plasmon lies under 5 eV.", "The absorption of a small sphere of it in water has no strong, clear peak between 0.5 and 5 eV, but rises to 97 μm² per μm³ by 5 eV. The sphere's plasmon needs ε₁ near −3.5 and a small ε₂.", "The remaining notes are on the crystal's structure and ground state.", "The crystal lies 8 meV per atom above another structure of this formula, one from the Materials Project in space group I4/mmm."]}, "run_times": {"this_property": ["r²SCAN single point with independent-particle optics (4 atoms, 1,024 k-points, 76 bands, k·p interpolation between the k-points): 1.9 min on 4 vCPUs (Intel Xeon)."]}}